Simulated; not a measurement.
{"material": "amorphous Si₈₄Ba₁₆ oxide", "family": "silicate glasses and oxynitrides", "design": {"base": "Si", "second": "Ba", "second_percent": 16, "third": null, "third_percent": 0, "fourth": null, "fourth_percent": 0, "nitrogen": 0}, "nominal_atomic_percent": {"Ba": 5.63, "O": 64.79, "Si": 29.58}, "method": "One cell of this glass, which learned potentials quenched from the melt and DFT then relaxed. One cell's values scatter about the glass's. Springs kept the hot anions from pairing. So fast a quench leaves more disorder than a real glass has, and the composition may really crystallise or unmix. VASP then calculated the cells in r²SCAN+rVV10 at one k-point, without spin. A cell counts as relaxed if no force is over 0.15 eV/Å. A learned potential proposes how the ions follow a strain or a field, and directions in which it slides are pinned. That can leave one cell's modulus a fifth too high. The moduli are Voigt's averages, an upper bound. Neighbours are counted within 1.32 times the cation's usual distance to its three nearest anions, and their means are over the cations. The mean bond length averages each kind of bond's median. The formation energy is from the elements' crystals and molecules, whose runs had their own cutoff and k-meshes, with no correction. The electrons' responses are plain r²SCAN's. The spectrum is of independent electrons on a finer mesh, with the empty bands raised by HSE06's shift. Tauc's line is fitted where α is 30,000 to 200,000 per cm, and no gap is given where it ends well below the cells' lowest transitions. The index is at 633 nm, from ε∞ in a finite field, with that spectrum's dispersion.", "check_against_measurements": {"summary": "Against measurements on dense films and bulk glasses of oxides and oxynitrides, this method's mean error, and its root-mean-square error in a change, were: density 1% low and 5% (45 cases); Young's modulus 18% low and 21% (29 cases); index 1% high and 3% (34 cases); dielectric constant κ 3% low and 37% (76 cases); Tauc gap 13% low and 23% (31 cases, and 1 with no value). Over amorphous materials of all sorts, they were 1% high and 2% for 50 bond lengths, and 1% high and 13% for 53 coordination numbers. No formation energy or thermal conductivity was compared.", "properties": {"density": {"bar": "met", "least_change_taken_as_resolved": "12%"}, "Young's modulus": {"bar": "missed, with an error in a change of 21% (23% among films), against a bar of 11% and 64% for predicting no change", "least_change_taken_as_resolved": "26%"}, "refractive index": {"bar": "missed, with an error in a change of 4.1% among films, against a bar of 3.5% and 19% for predicting no change", "least_change_taken_as_resolved": "7%"}, "dielectric constant κ": {"bar": "missed, with an error in a change of 37% (45% among films), against a bar of 15% and 90% for predicting no change", "least_change_taken_as_resolved": "57%"}, "Tauc gap": {"bar": "missed, with an error in a change of 23%, against a bar of 9% and 39% for predicting no change", "least_change_taken_as_resolved": "26%"}, "mean bond length": {"bar": "missed, with an error in a change of 2.7% among films, against a bar of 2% and 22% for predicting no change", "least_change_taken_as_resolved": "4%"}, "mean coordination number": {"bar": "missed, with an error in a change of 13% (15% among films), against a bar of 10% and 69% for predicting no change", "least_change_taken_as_resolved": "17%"}}}, "atoms_in_the_cell": {"Ba": 5, "O": 65, "Si": 30}, "density_g_per_cm3": 2.881, "youngs_modulus_gpa": 72.61, "mean_coordination": 4.543, "mean_bond_length_angstrom": 1.948, "formation_energy_ev_per_atom": -3.034, "static_dielectric_constant": 5.942, "refractive_index": 1.54, "tauc_gap_ev": 6.642, "bulk_modulus_gpa": 47.868, "shear_modulus_gpa": 29.11, "electronic_dielectric_constant": 2.34, "hse06_gap_between_levels_at_gamma_ev": 5.72, "failures": [], "structure_from_the_learned_potential": {"cubic_cell_side_angstrom": 11.393, "positions_angstrom": {"Ba": [[5.515, 10.188, 4.502], [6.201, 2.576, 8.121], [9.614, 7.088, 11.067], [2.552, 9.15, 11.136], [1.564, 1.744, 10.485]], "O": [[3.422, 5.326, 4.871], [10.618, 3.07, 3.092], [0.897, 10.994, 11.367], [4.36, 5.775, 9.312], [5.113, 7.359, 7.342], [2.085, 4.4, 9.433], [8.364, 0.329, 6.335], [3.748, 3.008, 4.015], [0.717, 9.104, 8.324], [8.766, 7.173, 8.721], [1.402, 3.532, 1.49], [3.164, 0.628, 5.106], [4.078, 0.699, 2.701], [0.207, 0.303, 8.324], [5.074, 10.123, 1.38], [6.425, 7.97, 1.447], [5.655, 11.17, 6.805], [7.85, 6.6, 6.206], [10.315, 1.812, 10.907], [1.314, 4.1, 4.061], [10.814, 2.749, 7.646], [8.183, 1.319, 2.075], [10.931, 0.785, 5.804], [0.012, 8.667, 0.478], [6.226, 5.73, 2.764], [7.357, 7.787, 3.878], [0.834, 6.795, 9.265], [8.704, 3.006, 9.163], [9.924, 9.925, 7.35], [6.296, 3.156, 2.322], [9.339, 11.375, 3.878], [5.521, 11.182, 9.438], [0.925, 5.629, 0.094], [5.914, 4.04, 4.8], [5.88, 1.125, 0.785], [8.261, 4.332, 3.592], [4.721, 4.777, 6.862], [9.863, 7.569, 4.82], [3.397, 0.252, 0.109], [10.224, 10.1, 10.016], [9.116, 2.48, 5.104], [7.921, 0.746, 9.997], [7.139, 9.797, 11.042], [10.836, 4.583, 9.55], [8.633, 6.566, 1.822], [1.653, 1.957, 6.827], [3.477, 0.586, 7.911], [2.355, 5.86, 2.408], [1.596, 1.632, 3.21], [9.163, 4.827, 7.483], [3.937, 9.447, 8.217], [3.847, 8.884, 5.553], [4.367, 3.097, 9.757], [10.357, 4.969, 5.01], [6.75, 5.457, 8.275], [7.61, 10.066, 8.428], [7.548, 10.216, 2.269], [7.915, 9.205, 5.866], [7.771, 2.848, 0.084], [3.401, 4.829, 0.208], [1.009, 6.607, 4.515], [2.471, 7.445, 7.341], [4.163, 2.626, 6.377], [11.322, 6.837, 6.827], [9.888, 10.761, 1.263]], "Si": [[8.289, 7.757, 5.193], [0.84, 3.044, 2.958], [3.143, 1.406, 6.55], [3.153, 1.553, 3.736], [0.177, 1.426, 7.135], [7.076, 10.795, 9.76], [8.817, 11.26, 2.337], [8.169, 6.123, 7.738], [6.577, 9.532, 1.147], [10.954, 10.165, 0.155], [3.825, 8.302, 7.001], [4.536, 0.303, 1.167], [2.092, 5.512, 3.998], [9.908, 3.803, 8.446], [2.061, 4.982, 1.09], [5.208, 5.865, 7.905], [4.353, 4.002, 5.36], [8.375, 10.227, 7.029], [10.933, 10.204, 8.563], [7.261, 6.95, 2.446], [3.673, 4.472, 10.006], [8.833, 2.04, 10.503], [10.97, 6.465, 5.271], [9.423, 0.895, 5.221], [9.615, 3.757, 4.209], [0.844, 5.317, 9.882], [4.704, 10.877, 8.033], [0.958, 7.564, 7.836], [6.651, 4.31, 3.398], [7.014, 2.146, 1.318]]}}, "structure_relaxed_by_dft": {"cubic_cell_side_angstrom": 11.398, "positions_angstrom": {"Ba": [[5.531, 10.187, 4.492], [6.212, 2.579, 8.094], [9.63, 7.021, 11.072], [2.538, 9.173, 11.105], [1.548, 1.743, 10.489]], "O": [[3.418, 5.334, 4.88], [10.623, 3.064, 3.106], [0.874, 10.98, 11.317], [4.369, 5.765, 9.327], [5.126, 7.388, 7.396], [2.095, 4.392, 9.418], [8.372, 0.326, 6.339], [3.762, 3.006, 4.026], [0.711, 9.105, 8.344], [8.801, 7.194, 8.706], [1.394, 3.512, 1.5], [3.189, 0.636, 5.128], [4.082, 0.694, 2.706], [0.191, 0.3, 8.329], [5.077, 10.131, 1.372], [6.433, 7.974, 1.44], [5.651, 11.179, 6.805], [7.84, 6.598, 6.207], [10.326, 1.853, 10.905], [1.319, 4.09, 4.073], [10.802, 2.741, 7.638], [8.181, 1.316, 2.068], [10.939, 0.785, 5.8], [11.386, 8.647, 0.452], [6.234, 5.734, 2.755], [7.34, 7.797, 3.885], [0.842, 6.787, 9.268], [8.699, 3.019, 9.162], [9.926, 9.919, 7.347], [6.297, 3.154, 2.329], [9.339, 11.386, 3.877], [5.536, 11.221, 9.442], [0.935, 5.599, 0.084], [5.921, 4.042, 4.802], [5.877, 1.125, 0.789], [8.265, 4.334, 3.589], [4.752, 4.809, 6.861], [9.856, 7.577, 4.827], [3.387, 0.263, 0.111], [10.194, 10.102, 10.01], [9.117, 2.483, 5.113], [7.945, 0.751, 10.008], [7.136, 9.812, 11.043], [10.848, 4.577, 9.536], [8.657, 6.595, 1.852], [1.647, 1.958, 6.835], [3.484, 0.604, 7.927], [2.362, 5.829, 2.402], [1.603, 1.621, 3.234], [9.168, 4.835, 7.477], [3.939, 9.473, 8.258], [3.861, 8.916, 5.594], [4.378, 3.076, 9.728], [10.36, 4.974, 5.016], [6.769, 5.473, 8.3], [7.609, 10.079, 8.431], [7.553, 10.217, 2.267], [7.904, 9.206, 5.873], [7.769, 2.858, 0.084], [3.403, 4.77, 0.201], [0.997, 6.607, 4.489], [2.486, 7.46, 7.373], [4.136, 2.668, 6.407], [11.345, 6.843, 6.821], [9.893, 10.766, 1.257]], "Si": [[8.279, 7.76, 5.195], [0.84, 3.028, 2.974], [3.144, 1.423, 6.567], [3.167, 1.548, 3.75], [0.173, 1.421, 7.137], [7.087, 10.816, 9.764], [8.823, 11.264, 2.333], [8.181, 6.135, 7.741], [6.58, 9.538, 1.142], [10.938, 10.15, 0.138], [3.836, 8.325, 7.04], [4.532, 0.302, 1.168], [2.091, 5.508, 3.999], [9.907, 3.804, 8.437], [2.067, 4.95, 1.086], [5.228, 5.881, 7.926], [4.359, 4.019, 5.369], [8.376, 10.227, 7.032], [10.926, 10.203, 8.569], [7.265, 6.962, 2.451], [3.683, 4.45, 9.996], [8.837, 2.058, 10.506], [10.972, 6.474, 5.266], [9.428, 0.896, 5.222], [9.617, 3.762, 4.217], [0.852, 5.306, 9.873], [4.708, 10.9, 8.048], [0.963, 7.569, 7.845], [6.655, 4.316, 3.397], [7.012, 2.15, 1.316]]}}, "run_times": ["melt and quench on the learned potential PET-MAD-S 1.6 (with VASP's single points, to correct its pressure), 6 runs (99 to 102 atoms): 5,795 to 7,757 s each on 4 vCPUs (AMD EPYC).", "r²SCAN+rVV10 relaxation in VASP, 6 runs (99 to 102 atoms): 391 to 1,772 s each on 16 vCPUs (AMD EPYC).", "r²SCAN response to a field in VASP, 4 runs (99 to 102 atoms): 1,266 to 2,093 s each on 16 vCPUs (AMD EPYC, Intel Xeon).", "r²SCAN+rVV10 force constants in VASP, 4 runs (99 to 102 atoms): 465 to 1,018 s each on 16 vCPUs (AMD EPYC, Intel Xeon).", "r²SCAN+rVV10 elastic constants in VASP, 6 runs (99 to 102 atoms): 881 to 1,642 s each on 16 vCPUs (AMD EPYC).", "HSE06 levels in VASP, 4 runs (99 to 102 atoms): 195 to 243 s each on 16 vCPUs (AMD EPYC, Intel Xeon).", "r²SCAN optical spectrum in VASP, 4 runs (99 to 102 atoms): 498 to 1,015 s each on 16 vCPUs (AMD EPYC, Intel Xeon).", "r²SCAN response to a field in VASP (again, by damped steps, as the Born charges had missed their sum rule) (99 atoms): 2,363 s on 16 vCPUs (AMD EPYC)."]}